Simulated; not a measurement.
{"formula": "RbCrF5", "space_group": "Pmc2_1", "property": "band gap", "method": {"name": "HSE06, without phonons or spin–orbit coupling", "program": "dft", "known_error": "In our tests on 44 magnetic insulators of 3d metals, HSE06 missed the measured gap, mostly an edge of absorption, by 0.7 eV on average, and was usually too wide."}, "notes": ["Excitations within a partly filled d shell can absorb light far below this gap.", "Coordinates of k are in the reciprocal axes of the conventional cell.", "The remaining notes are on the crystal's structure and ground state.", "r²SCAN+U can choose the wrong magnetic order, or give one to a crystal that really has none."], "structure": {"cell": {"a": 5.605, "b": 7.697, "c": 9.975}, "sites": [["Rb", "2a", 0, 0.122, 0], ["Rb", "2b", 0.5, 0.3772, 0.3492], ["Cr", "2a", 0, 0.4188, 0.6496], ["Cr", "2b", 0.5, 0.1167, 0.7451], ["F", "2a", 0, 0.2388, 0.5401], ["F", "2a", 0, 0.4425, 0.293], ["F", "2b", 0.5, 0.1516, 0.5705], ["F", "2b", 0.5, 0.154, 0.9212], ["F", "4c", 0.2275, 0.4601, 0.0672], ["F", "4c", 0.248, 0.295, 0.7509], ["F", "4c", 0.274, 0.0462, 0.2488]], "relaxed_in": "r²SCAN+U (U = 1 eV on Cr)", "starting_structure": "a calculated one from the Materials Project"}, "values": {"band_gap_eV": 3.39, "gap_type": "direct", "valence_top_at": "zone-boundary point k = (0, 0.5, 0.5)", "conduction_bottom_at": "zone-boundary point k = (0, 0.5, 0.5)", "least_direct_gap_eV": 3.39, "sizes_of_the_largest_moments_within_atomic_spheres_μB": {"Cr": 1.6}}, "ground_state": {"method": "r²SCAN+U", "program": "dft", "energy_above_hull_meV_per_atom": 0, "band_gap_eV": 1.31, "magnetic_order": "antiferromagnetic"}, "run_times": {"this_property": ["HSE06 single point with band energies (28 atoms, 24 k-points, bands at 4 k-points, spin-polarised): 2.1 min on 16 vCPUs (AMD EPYC)."]}}